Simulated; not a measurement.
{"formula": "Sr2Pd4CuSn3", "space_group": "P-4m2", "property": "Mössbauer parameters", "of": {"nucleus": "119Sn"}, "method": {"name": "r²SCAN", "program": "dft", "known_error": "In our tests its isomer shifts missed 27 measured ones by 0.12 mm/s on average, and its splittings were typically a quarter off, and too large for tin(II)."}, "notes": ["The parameters are for atoms at rest. Velocities are for the γ ray of 23.87 keV. The splitting has the sign of eQVzz, for the excited level's tabulated quadrupole moment Q of −132 mb (Stone, IAEA, INDC(NDS)-0833, 2021). A site's number counts its element's sites in the structure's order.", "The isomer shift is against CaSnO₃ or SnO₂, from the density at the nucleus by a straight line that is fitted to the measured shifts of 27 sites. How well it ranks similar crystals hasn't been tested.", "Spin–orbit coupling is left out, which can move the gradients at and beside Sn. In our tests it moved some heavy elements' by next to nothing, and Bi's in Bi₂Se₃ by over half."], "structure": {"cell": {"a": 4.548, "c": 10.738}, "sites": [["Sr", "2g", 0, 0.5, 0.2564], ["Pd", "1a", 0, 0, 0], ["Pd", "1b", 0.5, 0.5, 0], ["Pd", "2g", 0, 0.5, 0.625], ["Cu", "1c", 0.5, 0.5, 0.5], ["Sn", "1d", 0, 0, 0.5], ["Sn", "2g", 0, 0.5, 0.8721]], "relaxed_in": "r²SCAN", "starting_structure": "a calculated one from the Alexandria database"}, "values": {"sites": {"Sn1": {"isomer_shift_mm_per_s": 1.86, "quadrupole_splitting_mm_per_s": 0.76, "Vzz_1e21_V_per_m2": -9.13, "asymmetry": 0, "Vzz_axis": "along c"}, "Sn2": {"isomer_shift_mm_per_s": 1.82, "quadrupole_splitting_mm_per_s": 0.09, "Vzz_1e21_V_per_m2": -1.06, "asymmetry": 0.69, "Vzz_axis": "along c (towards a neighbouring Pd)"}}, "mean_isomer_shift_mm_per_s": 1.83}, "ground_state": {"method": "r²SCAN", "program": "dft", "energy_above_hull_meV_per_atom": 33, "magnetic_order": "none"}, "notes_on_the_results": {"notes": ["At Sn2, a coarser mesh of k-points changes the quadrupole splitting by 0.01 mm/s.", "By Löwdin's projections, Sn1's valence shell holds 1.38 s and 2.91 p electrons, of which the p orbital along the axis of Vzz holds 1.02 electrons, and the two across it 0.94 each on average; Sn2's valence shell holds 1.36 s and 2.83 p electrons, of which the p orbital along the axis of Vzz holds 0.93 electrons, and the two across it 0.95 each on average. These counts move charge from anions to cations, so they compare only between sites with like neighbours, and to about 0.03 electron. In our tests an imbalance of under 0.2 electron followed the gradient poorly. In a few test crystals an s electron was worth about +3.6 mm/s of shift, and a p electron −0.4."]}, "run_times": {"this_property": ["r²SCAN single point with electric field gradients (10 atoms, 1,800 k-points): 38 s on 16 vCPUs (AMD EPYC).", "r²SCAN single point with electric field gradients (10 atoms, 784 k-points): 71 s on 4 vCPUs (AMD EPYC).", "r²SCAN single point (10 atoms, 384 k-points): 41 s on 4 vCPUs (AMD EPYC).", "Together these used 18 vCPU-minutes."]}}